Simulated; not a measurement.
{"formula": "Rb2TeO3", "space_group": "C2/m", "property": "phonon spectrum", "method": {"name": "harmonic phonons by finite displacements in r²SCAN", "program": "Our DFT code for the forces and phonopy 4.13 for the interpolation, with our own scripts for the force constants and sums", "known_error": "In our tests of r²SCAN, 11 of 136 crystals with a measured structure had an imaginary mode, and in 7 crystals whose lowest mode was at 20i to 73i cm⁻¹, VASP's lay within 9 cm⁻¹ of it."}, "notes": ["The force constants are from frozen waves at 6 distinct wavevectors, on a superlattice that is at least 12 Å across.", "The LO–TO splitting is from Born charges and ε∞ found by perturbation theory in our DFT code with r²SCAN.", "The optical frequencies at Γ are without the shift of the longitudinal modes.", "The zone's boundary is listed only where a wave doubles the cell.", "The dispersion's lines are in the reciprocal axes of the conventional cell, and run from Γ up to the wave that doubles the primitive cell. A point with * is interpolated, which is least sure for the lowest branches, and can make a real mode imaginary. At ζ = 0 the longitudinal modes have their shift for that direction.", "A negative frequency is an imaginary one.", "Wavevectors q are in the reciprocal axes of the conventional cell.", "The values leave out spin–orbit coupling.", "The remaining notes are on the crystal's structure and ground state.", "A real form can lie above another if it is made at high pressure or temperature. DFT can also misrank two forms, as r²SCAN puts rutile above anatase, and hcp Co above bcc.", "The gap in r²SCAN is typically 20 to 30% too narrow, by our tests."], "caution": "Some of these results are doubtful; see the notes after them.", "values": {"has_imaginary_modes": true, "most_imaginary_frequency_cm-1": -57, "most_imaginary_at": "Γ", "highest_frequency_cm-1": 779, "optical_frequencies_at_gamma_cm-1": [-57, -46, 42, 54, 54, 63, 65, 68, 68, 74, 76, 81, 102, 104, 106, 107, 110, 113, 117, 125, 127, 286, 288, 291, 291, 328, 359, 724, 725, 730, 730, 767, 776], "highest_longitudinal_frequency_at_gamma_cm-1": 779, "frequencies_at_zone_boundary_cm-1": {"q = (0, 0, 1/2)": [-53, -50, 20, 27, 33, 39, 53, 57, 58, 64, 64, 76, 80, 85, 88, 90, 100, 105, 107, 112, 114, 119, 126, 147, 286, 288, 290, 291, 360, 364, 724, 724, 730, 732, 774, 777], "q = (1, 0, 1/2)": [-46, -18, 36, 39, 49, 49, 52, 58, 66, 76, 76, 79, 81, 84, 90, 96, 99, 108, 109, 109, 118, 122, 126, 154, 283, 287, 292, 301, 339, 353, 724, 724, 744, 757, 770, 772], "q = (1/2, 1/2, 0)": [-38, 17, 33, 40, 41, 50, 52, 61, 63, 70, 71, 73, 75, 80, 85, 92, 103, 111, 112, 112, 122, 125, 126, 158, 283, 288, 297, 304, 338, 341, 729, 730, 734, 765, 771, 774], "q = (1, 0, 0)": [-36, -33, 11, 36, 37, 44, 56, 61, 62, 73, 73, 74, 75, 77, 91, 100, 105, 107, 114, 115, 116, 124, 132, 151, 283, 287, 295, 305, 336, 347, 724, 725, 734, 767, 768, 778], "q = (1/2, 1/2, 1/2)": [-34, -30, 41, 43, 50, 58, 58, 62, 65, 67, 73, 75, 80, 84, 89, 92, 100, 101, 109, 113, 115, 125, 136, 155, 283, 288, 292, 297, 345, 346, 729, 730, 745, 753, 767, 774]}, "dispersion_cm-1": {"(ζ, 0, 0)": {"ζ = 0": [-57, -46, 0, 0, 0, 54, 55, 59, 63, 65, 68, 70, 74, 76, 81, 102, 104, 106, 107, 110, 113, 122, 127, 156, 286, 291, 291, 297, 330, 359, 724, 725, 731, 761, 776, 777], "ζ = 1/2*": [-48, -36, 12, 32, 33, 47, 56, 57, 64, 67, 71, 73, 76, 76, 78, 101, 105, 107, 113, 114, 114, 124, 126, 154, 285, 289, 293, 300, 332, 353, 724, 725, 732, 763, 773, 778], "ζ = 1": [-36, -33, 11, 36, 37, 44, 56, 61, 62, 73, 73, 74, 75, 77, 91, 100, 105, 107, 114, 115, 116, 124, 132, 151, 283, 287, 295, 305, 336, 347, 724, 725, 734, 767, 768, 778]}, "(0, ζ, 0)": {"ζ = 0": [-57, -43, 0, 0, 0, 42, 54, 63, 65, 66, 68, 68, 74, 77, 81, 101, 104, 107, 109, 110, 117, 125, 127, 151, 288, 291, 291, 296, 328, 359, 725, 730, 731, 767, 769, 776], "ζ = 1/2*": [-18, 24, 26, 35, 43, 49, 52, 52, 64, 68, 71, 74, 76, 78, 82, 98, 103, 109, 116, 116, 119, 125, 129, 154, 283, 289, 297, 303, 336, 343, 730, 730, 733, 767, 768, 775], "ζ = 1": [-36, -33, 11, 36, 37, 44, 56, 61, 62, 73, 73, 74, 75, 77, 91, 100, 105, 107, 114, 115, 116, 124, 132, 151, 283, 287, 295, 305, 336, 347, 724, 725, 734, 767, 768, 778]}, "(0, 0, ζ)": {"ζ = 0": [-57, -46, 0, 0, 0, 43, 54, 55, 63, 65, 68, 68, 74, 76, 82, 104, 106, 107, 109, 110, 113, 117, 125, 150, 286, 288, 291, 291, 359, 366, 724, 725, 731, 731, 776, 776], "ζ = 1/4*": [-55, -48, 11, 16, 32, 40, 48, 56, 61, 63, 65, 73, 78, 82, 87, 95, 102, 103, 111, 112, 113, 119, 125, 148, 286, 288, 291, 291, 359, 365, 724, 725, 730, 731, 775, 777], "ζ = 1/2": [-53, -50, 20, 27, 33, 39, 53, 57, 58, 64, 64, 76, 80, 85, 88, 90, 100, 105, 107, 112, 114, 119, 126, 147, 286, 288, 290, 291, 360, 364, 724, 724, 730, 732, 774, 777]}}, "density_of_states": {"bin_width_cm-1": 40, "percent_of_modes": [6, 26, 21, 9, 0, 0, 0, 11, 5, 0, 0, 0, 0, 0, 0, 0, 0, 0, 10, 7], "percent_imaginary": 5.2}, "mean_frequency_cm-1": null, "zero_point_energy_meV_per_atom": null, "vibrational_entropy_J_per_K_mol_atoms": null, "isochoric_heat_capacity_J_per_K_mol_atoms": null}, "structure": {"cell": {"a": 11.636, "b": 6.448, "c": 7.506, "beta": 93.78}, "sites": [["Rb", "2a", 0, 0, 0], ["Rb", "2c", 0, 0, 0.5], ["Rb", "4i", 0.3187, 0, 0.3663], ["Te", "4i", 0.3353, 0, 0.8452], ["O", "4i", 0.1822, 0, 0.7594], ["O", "8j", 0.1095, 0.2775, 0.2812]], "relaxed_in": "r²SCAN", "starting_structure": "a calculated one from the Materials Project"}, "ground_state": {"method": "r²SCAN", "program": "our DFT code", "energy_above_hull_meV_per_atom": 11, "magnetic_order": "none"}, "notes_on_the_results": {"notes": ["There are imaginary modes at 6 of the 6 wavevectors that were calculated. The lowest calculated mode is 57i cm⁻¹ at Γ. It has 95% of its kinetic energy on O. O moves furthest. So the crystal would distort at 0 K, unless zero-point motion prevents it. Heat can make such a structure stable, which harmonic phonons can't show.", "The sums over the modes don't count as values, since they need every mode to be real. With every imaginary mode, which is 5.2% of all, taken as a real one of the same size, the sums over the zone give a mean frequency of 229 cm⁻¹, a zero-point energy of 42.6 meV per atom, and at 298 K an entropy of 38.1 and a heat capacity of 21.4 J/(K·mol of atoms). The lowest gap in the spectrum runs from 136 to 147 cm⁻¹.", "The remaining notes are on the crystal's structure and ground state.", "The crystal lies 11 meV per atom above another structure of this formula, one built by analogy with a form of K₂TeO₃, in space group P-3."]}, "run_times": {"this_property": ["Our DFT code, r²SCAN single point, 27 runs (12 atoms, 48 k-points): 9 to 23 s each on 4 vCPUs (AMD EPYC), summing to 8.0 min.", "Our DFT code, r²SCAN single point, 74 runs (24 atoms, 24 k-points): 10 to 15 s each on 16 vCPUs (AMD EPYC), summing to 15 min.", "Our DFT code, r²SCAN DFPT permittivity and Born charges with their ground state (12 atoms, 36 k-points, further k-points of its own for the field's response): 10 s on 16 vCPUs (AMD EPYC).", "phonopy, phonon spectrum and thermal properties from given force constants (12 atoms): 4 s on 4 vCPUs (AMD EPYC).", "phonopy, phonon density of states from given force constants (12 atoms): 2 s on 4 vCPUs (AMD EPYC).", "phonopy, phonon dispersion from given force constants (12 atoms): 1 s on 4 vCPUs (AMD EPYC).", "Together these used 4.6 vCPU-hours."]}}